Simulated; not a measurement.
{"formula": "MnSc6O12", "space_group": "R-3", "property": "band gap", "method": {"name": "HSE06, without phonons or spin–orbit coupling", "program": "dft", "known_error": "In our tests on 44 magnetic insulators of 3d metals, HSE06 missed the measured gap, mostly an edge of absorption, by 0.7 eV on average, and was usually too wide."}, "notes": ["The least direct gap is taken within one spin.", "Whether the gap is direct is judged in the zone of the magnetic cell, which is twice as large as the crystal's primitive cell and folds its bands.", "HSE06 can hold up moments and open a false gap in a compound that is really a metal, as many with one d electron or a mixed valence are.", "The remaining notes are on the crystal's structure and ground state.", "r²SCAN+U can choose the wrong magnetic order, or give one to a crystal that really has none."], "caution": "The crystal's structure or ground state is in some doubt; see the notes after the results.", "values": {"band_gap_eV": 1.28, "gap_type": "indirect", "least_direct_gap_eV": 1.34, "sizes_of_the_largest_moments_within_atomic_spheres_μB": {"Mn": 2.68, "O": 0.47}}, "structure": {"cell": {"a": 9.135, "c": 8.636}, "sites": [["Mn", "3a", 0, 0, 0], ["Sc", "18f", 0.06, 0.2677, 0.6548], ["O", "18f", 0.0453, 0.225, 0.3982], ["O", "18f", 0.0418, 0.1985, 0.8904]], "relaxed_in": "r²SCAN+U (U = 1.7 eV on Mn)", "starting_structure": "a calculated one from the Alexandria database"}, "ground_state": {"method": "r²SCAN+U", "program": "dft", "energy_above_hull_meV_per_atom": 111, "band_gap_eV": 0.26, "magnetic_order": "ferrimagnetic"}, "notes_on_the_results": {"notes": ["Both edges belong to the minority spin.", "The remaining notes are on the crystal's structure and ground state.", "A distortion to a lower symmetry strains the crystal by up to 2.1% and shifts atoms by up to 0.08 Å, which is averaged out in the structure that is given."]}, "run_times": {"this_property": ["HSE06 single point with band energies, 3 runs (38 atoms, 24 k-points, spin-polarised): from 2.0 min (bands at 7 k-points) to 2.9 min (bands at 15 k-points) on 16 vCPUs (AMD EPYC), summing to 7.5 min."]}}